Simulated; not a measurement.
{"formula": "C6H7BrO3", "space_group": "P2_12_12_1", "property": "Bader charges", "method": {"name": "r²SCAN+rVV10, with Bader's analysis of the density", "program": "our DFT code", "known_error": "In our tests on over 100 crystals, our DFT code's and VASP's mean charges of an element differed by 0.01 e in the median, and by about 0.3 e at most, in perchlorates, where our DFT code's match a calculation with all the electrons."}, "notes": ["Sites are numbered by element in the order of the structure's list, and are given only where an element's atoms differ by 0.05 e or more.", "A Bader charge is not an oxidation state: in a salt it's usually smaller, and in an alloy it also counts how the atoms share the space.", "Our own script averages the atoms' charges, and gives any maximum of the density on a bond between two like atoms of a non-metal or metalloid to those atoms.", "The remaining notes are on the crystal's structure and ground state.", "In a crystal of molecules, the gap in r²SCAN+rVV10 was typically 35 to 45% narrower than by G₀W₀ in our tests."], "values": {"mean_charges_e": {"C": 0.29, "H": 0.24, "O": -1.12, "Br": -0.08}, "charges_of_unlike_sites_e": {"C1": 0.03, "C2": -0.16, "C3": 0.4, "C4": 0.54, "C5": 0.38, "C6": 0.57, "H1": 0.07, "H2": 0.65, "H3": 0.09, "H4": 0.06, "H5": 0.1, "H6": 0.07, "H7": 0.65, "O1": -1.18, "O2": -0.99, "O3": -1.2}, "mean_basin_volumes_Å3": {"C": 8.2, "H": 5.0, "O": 15.4, "Br": 33.7}}, "structure": {"cell": {"a": 6.341, "b": 8.372, "c": 12.366}, "sites": [["C", "4a", 0.0235, 0.1794, 0.1755], ["C", "4a", 0.0422, 0.5949, 0.4089], ["C", "4a", 0.1025, 0.4437, 0.8282], ["C", "4a", 0.1147, 0.7229, 0.2307], ["C", "4a", 0.1725, 0.3553, 0.7331], ["C", "4a", 0.2374, 0.4643, 0.9278], ["H", "4a", 0.0653, 0.9589, 0.6573], ["H", "4a", 0.0922, 0.2513, 0.3917], ["H", "4a", 0.0552, 0.3065, 0.6779], ["H", "4a", 0.1363, 0.8533, 0.23], ["H", "4a", 0.1842, 0.2231, 0.1806], ["H", "4a", 0.1672, 0.3969, 0.9949], ["H", "4a", 0.1613, 0.6483, 0.0226], ["O", "4a", 0.0158, 0.6733, 0.132], ["O", "4a", 0.1795, 0.5268, 0.7352], ["O", "4a", 0.2369, 0.6296, 0.9536], ["Br", "4a", 0.1533, 0.0412, 0.9791]], "relaxed_in": "r²SCAN+rVV10", "starting_structure": "a measured one from the Crystallography Open Database"}, "ground_state": {"method": "r²SCAN+rVV10", "program": "our DFT code", "energy_above_hull_meV_per_atom": 347, "magnetic_order": "none"}, "notes_on_the_results": {"notes": ["The remaining notes are on the crystal's structure and ground state.", "Its volume ends 5% smaller than in the measured structure from which it began. The calculation leaves out thermal and zero-point expansion."]}, "run_times": {"this_property": ["Our DFT code, r²SCAN+rVV10 single point with Bader charges (68 atoms, 72 k-points): 73 s on 16 vCPUs (Intel Xeon)."]}}